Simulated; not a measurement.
{"formula": "NaMnAs2O7", "space_group": "C2", "property": "band gap and magnetic moments under pressure", "method": {"name": "r²SCAN+U (U = 1.7 eV on Mn), from cells of slightly less and more volume with the shape and atoms relaxed, at 0 K", "program": "dft", "known_error": "In our tests of r²SCAN on nine mostly stiff crystals without moments, the gap's dE/d ln V was on average 1.0 eV from the measured one and its dE/dP 7 meV per GPa, though a soft crystal's error per GPa can be many times that, and those tests say nothing of a magnet's slopes."}, "notes": ["The remaining notes are on the crystal's structure and ground state.", "In our tests on oxides, the gap in r²SCAN with a U missed measured ones by 0.5 eV on average, and was about as often too wide as too narrow.", "r²SCAN+U can choose the wrong magnetic order, or give one to a crystal that really has none."], "caution": "Some of these results are doubtful; see the notes after them.", "values": {"gap_slope_with_pressure_meV_per_GPa": 5.6, "gap_slope_with_log_volume_eV": -0.55, "least_direct_gap_slope_with_log_volume_eV": -1.02, "log_moment_slope_with_log_volume": 0.18, "hydrostatic_bulk_modulus_GPa": 97.9}, "structure": {"cell": {"a": 6.714, "b": 8.578, "c": 4.71, "beta": 98.91}, "sites": [["Na", "2a", 0, 0, 0], ["Mn", "2a", 0, 0.6179, 0], ["As", "4c", 0.2232, 0.2796, 0.4152], ["O", "2b", 0, 0.1963, 0.5], ["O", "4c", 0.1218, 0.7924, 0.2725], ["O", "4c", 0.1797, 0.4468, 0.2423], ["O", "4c", 0.2215, 0.6292, 0.7949]], "relaxed_in": "r²SCAN+U (U = 1.7 eV on Mn)", "starting_structure": "a calculated one from the Alexandria database"}, "ground_state": {"method": "r²SCAN+U", "program": "dft", "energy_above_hull_meV_per_atom": 0, "band_gap_eV": 0.97, "magnetic_order": "antiferromagnetic"}, "notes_on_the_results": {"notes": ["With 2% less and more volume (steps of 0.02 in ln V), and the shape and atoms relaxed, in the same magnetic order, the pressure changes by +2.06 and −1.86 GPa, which is a bulk modulus of 97.9 GPa. Each 1% of volume changes a by 0.26%, b by 0.52% and c by 0.22%, and the angles too.", "The r²SCAN+U gap changes by +12 meV when squeezed and by −10 meV when stretched, so dE/d ln V is −0.55 eV and dE/dP is 5.6 meV per GPa.", "The least direct gap changes by +20 meV when squeezed and by −21 meV when stretched, so its dE/d ln V is −1.02 eV and its dE/dP is 10.4 meV per GPa.", "The integral of the spin density's size, which is 0.38 μB per atom, changes by −0.33% when squeezed and by +0.39% when stretched, so d ln m/d ln V is 0.18.", "Its elastic constants didn't settle whether the structure is mechanically stable, and these results are for it with its symmetry kept.", "A slope of under 1 eV in the volume is within the method's error, so even its sign is unsure."]}, "run_times": {"this_property": ["r²SCAN+U relaxation in a fixed cell, 7 runs (22 atoms, 144 k-points, spin-polarised): from 54 s (3 steps) to 2.1 min (6 steps) on 16 vCPUs (Intel Xeon), summing to 9.7 min.", "r²SCAN+U single point with band energies, 3 runs (22 atoms, 144 k-points, bands at 58 k-points, spin-polarised): 42 s to 1.9 min each on 16 vCPUs (Intel Xeon), summing to 4.3 min.", "Together these used 3.7 vCPU-hours."]}}